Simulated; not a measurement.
{"formula": "Au2TeS", "space_group": "Cm", "property": "optical response and colour of a metal", "method": {"name": "r²SCAN+rVV10", "program": "dft", "known_error": "In our tests on 21 metals, its reflectance near 633 nm missed the measured one by 4 percentage points in the median, but by 19 to 28 in copper, TiN and AuAl₂, and in an earlier test by 38 in VN."}, "notes": ["The spectrum is that of independent particles, without local fields or spin–orbit coupling. The free electrons' damping isn't calculated, but taken as 0.1 eV. The transitions between bands are smeared by 0.1 eV, and their lifetimes, which would smooth peaks and dips, are left out.", "A reflectance is a flat surface's at normal incidence, and the colour is that of its mirror reflection in daylight. They and ε are means over polarisations. The film is free-standing and has that mean ε, and the sunlight is AM1.5G. The sphere is far smaller than the wavelength, and a value for a range is a mean over photon energy.", "r²SCAN+rVV10 puts the filled d bands of Au too high, so any transitions from them begin too low, in a true metal by some tenths of an eV. Local fields would change ε most for light polarised perpendicular to its layers."], "caution": "The crystal's structure or ground state is in some doubt; see the notes after the results.", "values": {"unscreened_plasma_energy_of_free_electrons_eV": null, "polarisation_of_plasmon_and_onset": "none, as they are those of the mean ε", "lowest_plasmon_eV": null, "interband_onset_eV": 0.97, "reflectance_percent": {"450 nm": 46, "550 nm": 48, "633 nm": 47, "650 nm": 46}, "permittivity_at_633_nm": {"ε1": 7.3, "ε2": 20}, "interband_ε2": {"0.5 eV": 0.0, "0.75 eV": 0.01, "1 eV": 1.7, "1.25 eV": 12, "1.5 eV": 20, "2 eV": 20, "3 eV": 5.6, "5 eV": 13}, "colour_CIELAB": {"L*": 75, "a*": -1, "b*": 2, "C*": 2}, "sunlight_absorbed_by_an_opaque_piece_percent": 56, "daylight_through_a_10_nm_film_percent": 28, "width_of_hyperbolic_range_eV": 0.0, "absorption_of_a_small_sphere_in_water_um2_per_um3": {"400 to 700 nm": 15, "700 to 1350 nm": 1.8}, "mean_interband_ε2_from_800_to_2500_nm": 6.6}, "structure": {"cell": {"a": 8.349, "b": 3.752, "c": 6.425, "beta": 106.37}, "sites": [["Au", "2a", 0, 0, 0], ["Au", "2a", 0.5007, 0, 0.5346], ["Te", "2a", 0.6725, 0, 0.2565], ["S", "2a", 0.3514, 0, 0.7906]], "relaxed_in": "r²SCAN+rVV10", "starting_structure": "a calculated one from the Open Quantum Materials Database"}, "ground_state": {"method": "r²SCAN+rVV10", "program": "dft", "energy_above_hull_meV_per_atom": 25, "magnetic_order": "none"}, "notes_on_the_results": {"notes": ["In this method it is a semimetal, whose few free carriers depend on how the Fermi level is smeared. Their plasma energy comes out about 1.0 eV (1.2 at 45° from c, 1.1 along b and 0.5 at 29° from a), which is too rough to count as a value, and the plasmon gets none either.", "Up to 8 eV, the mean ε₂ of the transitions between bands has local peaks of 20 at 1.8 eV and 13 at 5.0 eV. It first reaches 1 at 0.97 eV.", "At 633 nm, by axis, ε is 2.0 + 40i along b, 7.5 + 14i nearly perpendicular to the bc plane and 12 + 7.4i at 9° from c. Depending on the polarisation, the reflectance runs from 30 to 63%, a contrast of 33 points.", "Between 0.5 and 5 eV, a small sphere of it in water absorbs with its most prominent peak at 3.08 eV, where its cross-section for each volume is 38 μm² per μm³ and ε is −2.4 + 4.0i for the polarisation that absorbs most. The sphere's plasmon needs ε₁ near −3.5 and a small ε₂.", "From 1.98 eV to 3.26 eV, ε₁ is negative for one polarisation and positive for another, and that is the widest of several such stretches. But to count as hyperbolic it has to be larger in size than ε₂ in both, and no such range is 0.05 eV wide. Within that stretch it comes nearest at 2.88 eV, where ε is −5.4 + 6.1i along b and 9.4 + 2.5i at 27° from a.", "The remaining notes are on the crystal's structure and ground state.", "The ground state's bands, in r²SCAN+rVV10, touch or overlap only slightly, and that functional can close a real gap."]}, "run_times": {"this_property": ["r²SCAN+rVV10 single point with independent-particle optics (4 atoms, 576 k-points, 28 empty bands): 12 min on 4 vCPUs (AMD EPYC)."]}}